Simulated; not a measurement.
{"formula": "TiVRhGa", "space_group": "F-43m", "property": "orbital make-up of the electronic states", "method": {"name": "r²SCAN, with Löwdin's projections of the states", "program": "our DFT code", "known_error": "In our tests on 61 crystals, our DFT code and VASP agreed within 0.05 eV on a centre and 1 point on a share nine times in ten, but another choice of orbitals often changes a share by 10 to 60% of itself, and typically moves a centre by 0.1 eV, or by 0.3 for an early metal's d and 0.7 for a metal's p."}, "notes": ["Our DFT code projects the states on free atoms' orbitals, made orthogonal by Löwdin's method, and our own script averages over energy, so counts and shares are approximate.", "A shell's centre is the mean energy of the middle 80% of its filled states, over all its element's atoms, and its marks are the means around their 10% and 90% points. Its count includes its share of the bonds, so a formally empty shell has one too.", "Energies are from the valence-band top, and states are counted down to −12 eV, or −17 for Ti 3d, V 3d, Ga 4s and Ga 4p. A shell may have gaps between its marks, so its centre is a mean and needn't be a level. Weight in a distant band can pull a mark far out, and the centre too.", "The shares of the highest filled and the lowest empty state are means over any states that are degenerate with them. Those within 0.3 eV can differ, since a flatter band nearby can outweigh that state.", "The rest of the states lies in shells that aren't named, such as most elements' outer s, or in no orbital, as between the atoms. Most metals' empty p shells aren't projected on, so their neighbours' counts and shares take in part of that weight.", "The remaining notes are on the crystal's structure and ground state.", "r²SCAN can choose the wrong magnetic order, or give one to a crystal that really has none."], "caution": "The crystal's structure or ground state is in some doubt; see the notes after the results.", "structure": {"cell": {"a": 6.132}, "sites": [["Ti", "4a", 0, 0, 0], ["V", "4c", 0.25, 0.25, 0.25], ["Rh", "4d", 0.75, 0.75, 0.75], ["Ga", "4b", 0.5, 0.5, 0.5]], "relaxed_in": "r²SCAN", "starting_structure": "a calculated one from the Alexandria database"}, "values": {"filled_shells": {"Ti 3d": {"electrons_per_atom": 2.9, "centre_eV": -2.6, "lower_mark_eV": -5.0, "upper_mark_eV": -1.2}, "V 3d": {"electrons_per_atom": 3.9, "centre_eV": -2.12, "lower_mark_eV": -4.4, "upper_mark_eV": -1.1}, "Rh 4d": {"electrons_per_atom": 8.3, "centre_eV": -3.56, "lower_mark_eV": -4.9, "upper_mark_eV": -2.0}, "Ga 4s": {"electrons_per_atom": 1.2, "centre_eV": -7.82, "lower_mark_eV": -9.0, "upper_mark_eV": -3.4}, "Ga 4p": {"electrons_per_atom": 2.6, "centre_eV": -3.6, "lower_mark_eV": -5.6, "upper_mark_eV": -1.4}}, "shares_within_0.3_eV_of_the_valence_band_top_percent": {"V 3d": 37, "Ti 3d": 35, "Rh 4d": 19, "Ga 4p": 3, "the rest": 7}, "shares_within_0.3_eV_of_the_conduction_band_bottom_percent": {"Ti 3d": 49, "V 3d": 30, "Rh 4d": 11, "Ga 4p": 4, "Ga 4s": 1, "the rest": 6}, "shares_of_the_highest_filled_state_percent": {"Ti 3d": 43, "V 3d": 30, "Rh 4d": 18, "Ga 4p": 1, "the rest": 8}, "shares_of_the_lowest_empty_state_percent": {"Ti 3d": 54, "V 3d": 34, "Ga 4p": 3, "Ga 4s": 2, "Rh 4d": 1, "the rest": 6}, "other_spins_edge_below_the_valence_band_top_eV": 0.69, "other_spins_edge_above_the_conduction_band_bottom_eV": 0.13, "top_and_bottom_have_opposite_spins": true}, "ground_state": {"method": "r²SCAN", "program": "our DFT code", "energy_above_hull_meV_per_atom": 0, "magnetic_order": "ferromagnetic"}, "notes_on_the_results": {"notes": ["The remaining notes are on the crystal's structure and ground state.", "Calculated moments can open a gap as narrow as this crystal's in one that is really a metal, as r²SCAN's do in TaSe₂, though a real gap may also be wider."]}, "run_times": {"this_property": ["Our DFT code, r²SCAN single point with density of states (4 atoms, 8×8×8 k-mesh, 16×16×16 k-mesh for the density of states, spin-polarised): 30 s on 4 vCPUs (AMD EPYC)."]}}